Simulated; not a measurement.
{"formula": "CuInTiS4", "space_group": "Imma", "property": "plasma frequency and Fermi velocity", "method": {"name": "r²SCAN", "program": "The DFT code and BoltzTraP2 26.3.1", "known_error": "In our tests on 28 metals, its plasma frequencies missed the measured ones by 13% in the median and were mostly too high, most of all in the magnets Fe and FeSn, at 1.7 and 2.6 times the measured."}, "notes": ["The remaining notes are on the crystal's structure and ground state.", "r²SCAN puts Cu's and Ag's filled d levels too high, so such a compound's gap is typically 0.6 to 1.1 eV too narrow, and can close."], "caution": "Some of these results are doubtful; see the notes after them.", "structure": {"cell": {"a": 7.103, "b": 7.314, "c": 10.467}, "sites": [["Cu", "4e", 0, 0.25, 0.6247], ["In", "4a", 0, 0, 0], ["Ti", "4c", 0.25, 0.25, 0.25], ["S", "8h", 0, 0.0166, 0.2562], ["S", "8i", 0.2483, 0.25, 0.4859]], "relaxed_in": "r²SCAN", "starting_structure": "a calculated one from the Alexandria database"}, "values": {"plasma_frequency_eV": null, "rms_fermi_velocity_1e5_m_per_s": null, "resistivity_times_mean_free_path_1e-16_ohm_m2": null}, "ground_state": {"method": "r²SCAN", "program": "dft", "energy_above_hull_meV_per_atom": 25, "magnetic_order": "none"}, "notes_on_the_results": {"notes": ["BoltzTraP2 interpolated the bands from 1000 irreducible k-points. The sums over the Fermi surface are at 300 K, without spin–orbit coupling. The plasma frequency is Drude's, unscreened. All electrons are taken to have one mean free path λ, which isn't calculated. Correlations that make electrons heavier are left out. The figures below failed a check, so they are only a guide, and aren't given as values.", "The plasma frequency is 0.32 eV along a, 0.15 along b and 0.12 along c, with a root mean square of 0.22. The root-mean-square velocity is 2.21 × 10⁵ m/s. On their own k-mesh, these sums have 0.007 states per eV and atom at the Fermi level.", "The resistivity times λ is 1200 × 10⁻¹⁶ Ω m² along a, 4600 along b and 5800 along c, with a harmonic mean of 2500. A product of over 999 isn't given as a value, since it is only rough, and the k-mesh's noise can make it far too low.", "With under 0.02 states per eV and atom at the Fermi level the sums are unsure, since the k-meshes may miss or misjudge such small pockets of carriers. The valence and conduction bands overlap by next to nothing, if at all, so the number of carriers depends strongly on the temperature.", "A plasma frequency under 0.2 eV may be mostly the k-mesh's noise."]}, "run_times": {"this_property": ["r²SCAN single point with band energies, 7 runs (14 atoms, 192 k-points): from 11 s (bands at 58 k-points) to 49 s (bands at 1,000 k-points) on 16 vCPUs (AMD EPYC), summing to 2.8 min.", "BoltzTraP2, band interpolation and Boltzmann transport, 4 runs (14 atoms, 4 bands): from 2 s (343 irreducible k-points) to 8 s (1,000 irreducible k-points) on 4 vCPUs (AMD EPYC), summing to 16 s.", "Together these used 46 vCPU-minutes."]}}